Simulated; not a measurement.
{"formula": "VP3", "space_group": "Imm2", "property": "band gap", "method": {"name": "HSE06, without phonons or spin–orbit coupling", "program": "dft", "known_error": "In our tests HSE06 closed several narrow gaps, of up to 0.3 eV, and an optical one of 0.75 eV. A zero can also be false where the real crystal has a lower symmetry."}, "caution": "The crystal's structure or ground state is in some doubt; see the notes after the results.", "values": {"band_gap_eV": 0.0}, "structure": {"cell": {"a": 3.13, "b": 7.501, "c": 4.828}, "sites": [["V", "2a", 0, 0, 0], ["P", "2b", 0, 0.5, 0.1306], ["P", "4d", 0, 0.3152, 0.7926]], "relaxed_in": "r²SCAN", "starting_structure": "a calculated one from the Alexandria database"}, "ground_state": {"method": "r²SCAN", "program": "dft", "energy_above_hull_meV_per_atom": 134, "band_gap_eV": 0.0, "magnetic_order": "none"}, "notes_on_the_results": {"notes": ["The bands touch, cross or nearly do, so any gap is under 0.05 eV.", "The band edges aren't followed once the gap has closed, so how far the bands overlap or have crossed is unknown.", "The remaining notes are on the crystal's structure and ground state.", "The ground state's bands, in r²SCAN, touch or overlap only slightly, and that functional can close a real gap."]}, "run_times": {"this_property": ["HSE06 single point with band energies (4 atoms, 324 k-points, bands at 8 k-points): 24 s on 16 vCPUs (Intel Xeon)."]}}